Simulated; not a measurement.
{"formula": "InAlTe3", "space_group": "Cc", "property": "relaxed structure and formation energy", "method": {"name": "r²SCAN+rVV10", "program": "dft", "known_error": "On compounds with a large volume per atom in our tests, it missed measured formation enthalpies by 0.06 eV per atom and volumes by 1.7% on average. Its competing phases and elements may have used any of our builds. Put on one zero, their energies agreed within 0.13 meV per atom in nine of ten, but about one magnetic run in fifty ended in another state."}, "notes": ["A learned potential took the relaxation's first steps, and DFT finished it. No distortion of lower symmetry was looked for, except any that an order of spins or orbitals brings, so the crystal may be unstable against one.", "The values with spin–orbit coupling rest on a further run, with no atom moved. All the others leave it out.", "The hull is built from a list of measured and predicted phases of these elements, in the same method. Most of those were relaxed by a learned potential and then loosely by DFT, which in a few left the potential's cell as it was.", "A label such as Te1 counts that element's sites, in the structure's order.", "The formation energy is relative to fcc In, fcc Al and trigonal Te.", "The gap in r²SCAN+rVV10 is typically 20 to 30% too narrow, by our tests.", "With spin–orbit coupling a gap in r²SCAN+rVV10 is usually too narrow, so it needn't be nearer the real one than the gap without."], "structure": {"cell": {"a": 7.405, "b": 13.027, "c": 7.349, "beta": 106.73}, "sites": [["In", "4a", 0, 0.2481, 0], ["Al", "4a", 0.0296, 0.4167, 0.5079], ["Te", "4a", 0.3629, 0.0712, 0.6335], ["Te", "4a", 0.3873, 0.4259, 0.6466], ["Te", "4a", 0.4001, 0.2603, 0.0996]], "relaxed_in": "r²SCAN+rVV10", "before_relaxation": {"source": "a calculated one, made by putting other elements into a structure from the Materials Project or the Crystallography Open Database and relaxing it with the learned potential PET-OMat", "space_group": "Cc", "cell": {"a": 7.564, "b": 13.22, "c": 7.434, "beta": 105.76}, "sites": [["In", "4a", 0, 0.2489, 0], ["Al", "4a", 0.0299, 0.4161, 0.5091], ["Te", "4a", 0.3666, 0.07, 0.6383], ["Te", "4a", 0.3812, 0.4223, 0.649], ["Te", "4a", 0.3978, 0.2598, 0.0998]]}}, "values": {"formation_energy_eV_per_atom": -0.474, "energy_above_hull_meV_per_atom": 0, "cohesive_energy_eV_per_atom": 3.25, "band_gap_eV": 1.21, "gap_is_direct": false, "least_direct_gap_eV": 1.51, "density_g_per_cm3": 5.13, "volume_Å3_per_atom": 33.95, "magnetic_order": "none", "formation_energy_with_spin_orbit_eV_per_atom": -0.467, "band_gap_with_spin_orbit_eV": 1.07, "least_direct_gap_with_spin_orbit_eV": 1.35, "dimensions_of_bonding": 3, "is_polar": true, "nearest_neighbours_Å": {"Al–Te": 2.55, "In–Te": 2.74}, "neighbours": {"In": "4 Te at 2.74 to 2.85 Å [InTe₄ tetrahedron, angles 102 to 112°]", "Al": "4 Te (1 at 2.55, 2 at 2.66 and 1 at 2.68 Å) [AlTe₄ tetrahedron, angles 101 to 122°]", "Te1": "2 Al at 2.66 and 2.68 Å and 1 In at 2.85 Å", "Te2": "1 Al at 2.55 Å and 1 In at 2.74 Å (Al–Te–In 102°)", "Te3": "1 Al at 2.66 Å and 2 In at 2.82 and 2.84 Å"}, "lowest_mixture_of_other_formulas": [{"formula": "Al2Te3", "space_group": "P2_1/c", "share_of_atoms": 0.5, "formation_energy_eV_per_atom": -0.526, "structure_is_from": "the Materials Project"}, {"formula": "In2Te3", "space_group": "Cc", "share_of_atoms": 0.5, "formation_energy_eV_per_atom": -0.42, "structure_is_from": "our own calculations"}], "energy_above_that_mixture_meV_per_atom": -1}, "notes_on_the_results": {"notes": ["Through its 4 Te, In shares corners with 2 In (In–Te–In 102°) and 5 Al. Through its 4 Te, Al shares corners with 5 In and 2 Al (Al–Te–Al 106°).", "No moments survive from a start with parallel spins.", "The band gap is indirect, from Γ to a point near k = (0.34, 1, −0.33). The least direct gap lies at Γ. Here k is in the reciprocal axes of the conventional cell."]}, "run_times": {"relaxation_and_ground_state": ["The learned potential PET-MAD, first guess at the structure, which DFT may not use (10 atoms): 10 s on 4 vCPUs (Intel Xeon).", "r²SCAN+rVV10 single point, 2 runs (10 atoms, 3×3×3 k-mesh): 10 s and 30 s (spin-polarised) on 4 vCPUs (Intel Xeon).", "r²SCAN+rVV10 single point (10 atoms, 5×5×5 k-mesh): 13 s on 16 vCPUs (Intel Xeon).", "r²SCAN+rVV10 relaxation (10 atoms, 3×3×3 k-mesh, 6 steps): 16 s on 16 vCPUs (Intel Xeon).", "r²SCAN+rVV10 single point with band energies (10 atoms, 3×3×3 k-mesh, bands at 79 k-points): 14 s on 16 vCPUs (Intel Xeon).", "r²SCAN+rVV10 single point with band energies, 2 runs (10 atoms, 3×3×3 k-mesh): 20 s (bands at 22 k-points) and 22 s (bands at 17 k-points) on 4 vCPUs (Intel Xeon).", "r²SCAN+rVV10+SOC single point with band energies, 2 runs (10 atoms, 3×3×3 k-mesh): 15 s (bands at 10 k-points) and 28 s (with a search for the band edges over many further k-points) on 16 vCPUs (Intel Xeon).", "Together these used 29 vCPU-minutes."]}}